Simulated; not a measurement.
{"formula": "La3Sb5O12", "space_group": "I-43m", "property": "band gap under pressure", "method": {"name": "r²SCAN, from cells of slightly less and more volume with the shape and atoms relaxed, at 0 K", "program": "dft", "known_error": "In our tests of r²SCAN on nine mostly stiff crystals without moments, the gap's dE/d ln V was on average 1.0 eV from the measured one and its dE/dP 7 meV per GPa, though a soft crystal's error per GPa can be many times that."}, "notes": ["The slopes leave out spin–orbit coupling, which can change them.", "The remaining notes are on the crystal's structure and ground state.", "The gap in r²SCAN is typically 20 to 30% too narrow, by our tests."], "caution": "Some of these results are doubtful; see the notes after them.", "structure": {"cell": {"a": 11.192}, "sites": [["La", "12d", 0.25, 0.5, 0], ["Sb", "8c", 0.2495, 0.2495, 0.2495], ["Sb", "12e", 0.2798, 0, 0], ["O", "24g", 0.0965, 0.0965, 0.3894], ["O", "24g", 0.1372, 0.1372, 0.6693]], "relaxed_in": "r²SCAN", "starting_structure": "a calculated one from the Materials Project"}, "values": {"gap_slope_with_pressure_meV_per_GPa": null, "gap_slope_with_log_volume_eV": null, "least_direct_gap_slope_with_log_volume_eV": null, "hydrostatic_bulk_modulus_GPa": 57.9}, "ground_state": {"method": "r²SCAN", "program": "dft", "energy_above_hull_meV_per_atom": 0, "band_gap_eV": 3.65, "band_gap_with_spin_orbit_eV": 3.64, "magnetic_order": "none"}, "notes_on_the_results": {"notes": ["With 2% less and more volume (steps of 0.02 in ln V), and the shape and atoms relaxed, the pressure changes by +1.21 and −1.11 GPa, which is a bulk modulus of 57.9 GPa.", "The r²SCAN gap changes by −47 meV when squeezed and by +25 meV when stretched. Those make no single slope. The squeezed side alone gives a dE/d ln V of 2.37 eV and the stretched side 1.27, and neither counts as a result.", "The least direct gap changes by −51 meV when squeezed and by +36 meV when stretched. Those make no single slope. The squeezed side alone gives a dE/d ln V of 2.57 eV and the stretched side 1.81, and neither counts as a result."]}, "run_times": {"this_property": ["r²SCAN relaxation in a fixed cell, 3 runs (40 atoms, 4×4×4 k-mesh): from 35 s (4 steps) to 38 s (5 steps) on 16 vCPUs (AMD EPYC), summing to 1.8 min.", "r²SCAN single point with band energies, 3 runs (40 atoms, 3×3×3 k-mesh): from 19 s (bands at 17 k-points) to 25 s (bands at 18 k-points) on 16 vCPUs (AMD EPYC), summing to 66 s.", "Together these used 47 vCPU-minutes."]}}